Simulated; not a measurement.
{"formula": "NaMg2CoH8", "space_group": "P-3m1", "property": "electric field gradients and quadrupole couplings", "method": {"name": "r²SCAN", "program": "dft", "known_error": "In our tests on 74 crystals, 83 quadrupole couplings of various elements lay typically 10% from the measured ones, and within 25% four times in five, though small ones can be far off."}, "notes": ["The gradients are for atoms at rest. Vzz is the tensor's principal value of largest size. A coupling is the size of eQVzz/h, for the isotope's tabulated quadrupole moment Q (Stone, IAEA, INDC(NDS)-0833, 2021). A site's number counts its element's sites in the structure's order.", "Our tests had no ²H.", "The remaining notes are on the crystal's structure and ground state.", "The gap in r²SCAN is typically 20 to 30% too narrow, by our tests."], "values": {"sites": {"Na": {"Vzz_1e21_V_per_m2": 0.77, "asymmetry": 0.0, "Vzz_axis": "along c", "isotope": "23Na", "quadrupole_coupling_size_MHz": 1.92, "highest_NQR_line_MHz": 0.962}, "Mg": {"Vzz_1e21_V_per_m2": -1.85, "asymmetry": 0.0, "isotope": "25Mg", "quadrupole_coupling_size_MHz": 8.91, "highest_NQR_line_MHz": 2.67}, "Co": {"Vzz_1e21_V_per_m2": -0.18, "asymmetry": 0.0, "isotope": "59Co", "quadrupole_coupling_size_MHz": 1.83, "highest_NQR_line_MHz": 0.392}, "H1": {"Vzz_1e21_V_per_m2": 0.48, "asymmetry": 0.0, "isotope": "2H", "quadrupole_coupling_size_MHz": 0.033, "highest_NQR_line_MHz": 0.025}, "H2": {"Vzz_1e21_V_per_m2": 1.06, "asymmetry": 0.32, "isotope": "2H", "quadrupole_coupling_size_MHz": 0.073, "highest_NQR_line_MHz": 0.06}}}, "structure": {"cell": {"a": 4.336, "c": 7.314}, "sites": [["Na", "1a", 0, 0, 0], ["Mg", "2d", "1/3", "2/3", 0.3585], ["Co", "1b", 0, 0, 0.5], ["H", "2d", "1/3", "2/3", 0.1129], ["H", "6i", 0.1606, 0.8394, 0.623]], "relaxed_in": "r²SCAN", "starting_structure": "a calculated one from the Alexandria database"}, "ground_state": {"method": "r²SCAN", "program": "dft", "energy_above_hull_meV_per_atom": 32, "magnetic_order": "none"}, "run_times": {"this_property": ["r²SCAN single point with electric field gradients (12 atoms, 375 k-points): 9 s on 4 vCPUs (Intel Xeon)."]}}